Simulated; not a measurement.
{"formula": "Li2ZnSiTe4", "space_group": "I-4", "property": "Bader charges", "method": {"name": "r²SCAN+rVV10, with Bader's analysis of the density", "program": "our DFT code", "known_error": "In our tests on over 100 crystals, our DFT code's and VASP's mean charges of an element differed by 0.01 e in the median, and by about 0.3 e at most, in perchlorates, where our DFT code's match a calculation with all the electrons."}, "notes": ["A Bader charge is not an oxidation state: in a salt it's usually smaller, and in an alloy it also counts how the atoms share the space.", "Our own script averages the atoms' charges, and gives any maximum of the density on a bond between two like atoms of a non-metal or metalloid to those atoms.", "The values leave out spin–orbit coupling.", "The remaining notes are on the crystal's structure and ground state.", "The gap in r²SCAN+rVV10 is typically 20 to 30% too narrow, by our tests.", "With spin–orbit coupling a gap in r²SCAN+rVV10 is usually too narrow, so it needn't be nearer the real one than the gap without."], "structure": {"cell": {"a": 6.333, "c": 11.489}, "sites": [["Li", "2a", 0, 0, 0], ["Li", "2c", 0, 0.5, 0.25], ["Zn", "2b", 0, 0, 0.5], ["Si", "2d", 0, 0.5, 0.75], ["Te", "8g", 0.227, 0.2631, 0.6258]], "relaxed_in": "r²SCAN+rVV10", "starting_structure": "a calculated one from the Alexandria database"}, "values": {"mean_charges_e": {"Li": 0.87, "Zn": 0.59, "Si": 0.97, "Te": -0.83}, "mean_basin_volumes_Å3": {"Li": 4.1, "Zn": 17.0, "Si": 16.1, "Te": 47.3}}, "ground_state": {"method": "r²SCAN+rVV10", "program": "our DFT code", "energy_above_hull_meV_per_atom": 3, "magnetic_order": "none"}, "run_times": {"this_property": ["Our DFT code, r²SCAN+rVV10 single point with Bader charges (8 atoms, 200 k-points): 66 s on 4 vCPUs (Intel Xeon)."]}}